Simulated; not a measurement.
{"formula": "Ge3TeSe2", "space_group": "P3m1", "property": "lattice thermal conductivity", "of": {"temperature_K": 300}, "method": {"name": "the phonons' Boltzmann equation with three-phonon, four-phonon and isotope scattering, and wave-like tunnelling between branches, on forces from r²SCAN+rVV10", "program": "The DFT code, phono3py 4.13 and FourPhonon 1.3, with our own scripts for the force constants", "known_error": "In our test of r²SCAN near 300 K on 44 crystals that are bonded in three dimensions, it lay typically 13% above single crystals' measured values and 50% above polycrystals', and one in ten was off by a factor of 2."}, "notes": ["Te and Se are ordered here on sites with like surroundings, over which a real sample may mix them at random. The conductivity is the ordered model's. Scattering by disorder is left out, so the disordered alloy's may be several times lower, above all where it mixes unlike masses.", "The conductivity is a mean over directions, for the perfect lattice as it is at 0 K, whether or not that survives to this temperature.", "The force constants were fitted to the forces in 186 randomly displaced supercells, with Born charges found by perturbation theory with r²SCAN.", "The strongest bonds set the cubic forces' share, which says little of a loosely held atom.", "The carriers' medians are weighted by the heat that each mode carries, and that of the free path needn't be the product of the other two. These medians follow whichever modes still carry the heat, so more scattering can raise them.", "The carriers' speed along a direction is only its part that way, and the figures that name no direction are of the mean.", "Branches are counted from the lowest at each wavevector.", "The phonons' mesh has 2,023 wavevectors, and a listed mode's share of the heat is that of all its equivalent wavevectors together. The modes nearest Γ also stand for the longer waves that the mesh misses, so their shares, and those of the lowest frequencies, depend on the mesh.", "Tunnelling between branches is in the conductivity, and is left out of the shares of the heat and of the medians.", "The grains' walls are taken to scatter every phonon. The values by axis within one grain have the bulk crystal's tunnelling.", "An element's sites are numbered in the order in which the structure lists them.", "Wavevectors q are in the reciprocal axes of the conventional cell.", "The values leave out spin–orbit coupling.", "The remaining notes are on the crystal's structure and ground state.", "Without spin–orbit coupling, a narrow gap in r²SCAN+rVV10 of a compound of Sb, Te, Hg or Tl can be too wide as well as too narrow.", "With spin–orbit coupling a gap in r²SCAN+rVV10 is usually too narrow, so it needn't be nearer the real one than the gap without."], "structure": {"cell": {"a": 4.007, "c": 10.456}, "sites": [["Ge", "1a", 0, 0, 0], ["Ge", "1b", "1/3", "2/3", 0.323], ["Ge", "1c", "2/3", "1/3", 0.6801], ["Te", "1a", 0, 0, 0.4702], ["Se", "1b", "1/3", "2/3", 0.8038], ["Se", "1c", "2/3", "1/3", 0.1246]], "relaxed_in": "r²SCAN+rVV10", "starting_structure": "a calculated one from the Open Quantum Materials Database"}, "values": {"conductivity_W_per_m_K": 2.1, "conductivity_by_axis_W_per_m_K": {"a": 2.5, "b": 2.5, "c": 1.2}, "isotopically_pure_conductivity_W_per_m_K": 2.1, "conductivity_in_100_nm_grains_W_per_m_K": 1.8, "conductivity_by_axis_within_one_100_nm_grain_W_per_m_K": {"a": 2.2, "b": 2.2, "c": 1.0}, "frequency_below_which_heat_is_carried_in_100_nm_grains_cm-1": {"50%": 61, "90%": 131}, "percent_of_heat_by_the_lowest_three_branches_in_100_nm_grains": 51, "lattice_thermal_diffusivity_mm2_per_s": 1.3, "isochoric_heat_capacity_MJ_per_m3_K": 1.66, "heat_carriers": {"median_free_path_nm": 7.8, "median_speed_km_per_s": 1.7, "median_lifetime_ps": 4.6, "percent_of_heat_capacity_that_carries_half_the_heat": 3.9}, "heat_carriers_along_the_best_direction": {"median_speed_km_per_s": 1.3, "median_lifetime_ps": 4.5, "percent_of_heat_capacity_that_carries_half_the_heat": 2.8}, "heat_carriers_along_the_worst_direction": {"median_speed_km_per_s": 1.2, "median_lifetime_ps": 5.3, "percent_of_heat_capacity_that_carries_half_the_heat": 1.0}, "frequency_below_which_heat_is_carried_cm-1": {"50%": 56, "90%": 122}, "percent_of_heat_by_frequency_cm-1": {"0 to 20": 11, "20 to 40": 21, "40 to 60": 22, "60 to 80": 22, "80 to 100": 10, "100 to 120": 3, "120 to 140": 4, "140 to 160": 3, "over 160": 4}, "percent_of_heat_by_branch": {"1": 20, "2": 19, "3": 17, "4": 6, "5": 7, "6": 5, "7 to 18": 26}, "modes_that_carry_the_most_heat": [{"branch": 3, "at": "q = (1/17, 0, 0)", "equivalent_wavevectors": 6, "frequency_cm-1": 24, "speed_km_per_s": 4.4, "lifetime_ps": 16, "percent_of_heat": 2.8}, {"branch": 2, "at": "q = (1/17, 0, 0)", "equivalent_wavevectors": 6, "frequency_cm-1": 14, "speed_km_per_s": 2.6, "lifetime_ps": 35, "percent_of_heat": 2.2}, {"branch": 1, "at": "q = (1/17, 0, 0)", "equivalent_wavevectors": 6, "frequency_cm-1": 13, "speed_km_per_s": 2.8, "lifetime_ps": 30, "percent_of_heat": 2.1}, {"branch": 3, "at": "q = (0, 1/17, 1/7)", "equivalent_wavevectors": 6, "frequency_cm-1": 26, "speed_km_per_s": 3.5, "lifetime_ps": 19, "percent_of_heat": 1.7}, {"branch": 1, "at": "q = (0, 1/17, 1/7)", "equivalent_wavevectors": 6, "frequency_cm-1": 15, "speed_km_per_s": 2.9, "lifetime_ps": 21, "percent_of_heat": 1.3}, {"branch": 2, "at": "q = (1/17, 1/17, 1/7)", "equivalent_wavevectors": 12, "frequency_cm-1": 26, "speed_km_per_s": 3.2, "lifetime_ps": 9.0, "percent_of_heat": 1.1}, {"branch": 3, "at": "q = (1/17, 1/17, 0)", "equivalent_wavevectors": 6, "frequency_cm-1": 39, "speed_km_per_s": 3.8, "lifetime_ps": 12, "percent_of_heat": 1.1}, {"branch": 3, "at": "q = (0, 0, 1/7)", "equivalent_wavevectors": 2, "frequency_cm-1": 14, "speed_km_per_s": 3.0, "lifetime_ps": 48, "percent_of_heat": 1.1}], "heat_capacity_weighted_anharmonic_linewidth_percent_of_frequency": 3.0, "cubic_forces_at_classical_thermal_displacements_percent_of_harmonic": 21, "four_phonon_percent_of_heat_carrying_phonons_scattering": 10, "tunnelling_percent_of_conductivity": 10}, "ground_state": {"method": "r²SCAN+rVV10", "program": "dft", "energy_above_hull_meV_per_atom": 55, "magnetic_order": "none"}, "notes_on_the_results": {"notes": ["The conductivity would be 12% higher without four-phonon scattering, and 4% lower in the relaxation-time approximation.", "Our own correction for the longest sound waves, which phono3py's mesh samples poorly, gives 6% of the conductivity.", "Tunnelling isn't calculated again for the mean values without four-phonon scattering, with one isotope of each element and in grains, but is held at 0.21 W/(m K).", "By the fitted force constants, the lowest optical mode at Γ is 55 cm⁻¹, moving the atoms mostly perpendicular to c, with 56% of its kinetic energy on Ge (39% on Ge1 and 17% on Ge2), 25% on Te and 19% on Se (19% on Se2); and the lowest mode of the waves that double the cell, at A, is 32 cm⁻¹, moving the atoms mostly perpendicular to c, with 47% of its kinetic energy on Ge (29% on Ge2 and 17% on Ge3), 39% on Te and 14% on Se (13% on Se1). Under 40 cm⁻¹ the fit can be off by tens of cm⁻¹, and can hide a weak instability.", "A separate calculation of its harmonic spectrum, by frozen waves, found no imaginary mode at its own wavevectors."]}, "run_times": {"this_property": ["Drawing of randomly displaced supercells: 2 s on 4 vCPUs (Intel Xeon).", "r²SCAN+rVV10 single point, 4 runs: from 19 s (18 atoms, 18 k-points) to 23 s (30 atoms, 8 k-points) on 4 vCPUs (AMD EPYC), summing to 84 s.", "r²SCAN+rVV10 single point, 186 runs: from 8 s (18 atoms, 32 k-points) to 36 s (30 atoms, 36 k-points) on 16 vCPUs (AMD EPYC), summing to 60 min.", "r²SCAN DFPT permittivity and Born charges with their ground state (6 atoms, 243 k-points, 1,125-point k-mesh for the density and further k-points of its own for the field's response): 4.5 min on 4 vCPUs (AMD EPYC).", "phono3py and FourPhonon, phonon Boltzmann transport with three-phonon scattering and randomly sampled four-phonon processes, after a fit of force constants to given forces (6 atoms, 2,023 three-phonon q-points): 2.9 min on 16 vCPUs (AMD EPYC).", "Together these used 17 vCPU-hours."]}}